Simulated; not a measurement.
{"formula": "Ba6AuGa2N", "space_group": "P2_1/c", "property": "orbital make-up of the electronic states", "method": {"name": "r²SCAN, with Löwdin's projections of the states", "program": "our DFT code", "known_error": "In our tests on 61 crystals, our DFT code and VASP agreed within 0.05 eV on a centre and 1 point on a share nine times in ten, but another choice of orbitals often changes a share by 10 to 60% of itself, and typically moves a centre by 0.1 eV, or by 0.3 for an early metal's d and 0.7 for a metal's p."}, "notes": ["Our DFT code projects the states on free atoms' orbitals, made orthogonal by Löwdin's method, and our own script averages over energy, so counts and shares are approximate.", "A shell's centre is the mean energy of the middle 80% of its filled states, over all its element's atoms, and its marks are the means around their 10% and 90% points. Its count includes its share of the bonds, so a formally empty shell has one too.", "What a shell has below the lowest energy that is counted, as in the 2s bands of N, O and F, is left out, so its count can be short.", "Energies are from the Fermi level, and states are counted down to −12 eV, or −17 for Ba 5p and Ga 4s. A shell may have gaps between its marks, so its centre is a mean and needn't be a level. Weight in a distant band can pull a mark far out, and the centre too.", "Densities of states are of both spins, and are converged to about 5%, except beside narrow peaks and in dips. Those at the Fermi level are averaged over about 0.1 eV, so beside a steep edge they take in its tail.", "The rest of the states lies in shells that aren't named, such as most elements' outer s, or in no orbital, as between the atoms. Most metals' empty p shells aren't projected on, so their neighbours' counts and shares take in part of that weight.", "The empty d shell of Ba is projected on for the shares, and not for the counts.", "The d shell of Ba is wide enough to take in part of the neighbours' states, so its weight at the Fermi level can be too high.", "These states are calculated without spin–orbit coupling, which would split Au 5d and Ba 5p.", "The remaining notes are on the crystal's structure and ground state.", "r²SCAN can give a metal moments that are too large, or that the real one lacks, and can choose the wrong order."], "values": {"filled_shells": {"Ba 5p": {"electrons_per_atom": 6.0, "centre_eV": -14.08, "lower_mark_eV": -14.5, "upper_mark_eV": -13.6}, "Au 5d": {"electrons_per_atom": 9.9, "centre_eV": -4.88, "lower_mark_eV": -4.9, "upper_mark_eV": -4.8}, "Ga 4s": {"electrons_per_atom": 1.7, "centre_eV": -5.38, "lower_mark_eV": -5.9, "upper_mark_eV": -4.6}, "Ga 4p": {"electrons_per_atom": 3.0, "centre_eV": -0.67, "lower_mark_eV": -1.3, "upper_mark_eV": -0.2}, "N 2p": {"electrons_per_atom": 4.8, "centre_eV": -1.86, "lower_mark_eV": -2.0, "upper_mark_eV": -1.3}}, "states_at_the_fermi_level_per_eV_per_atom": 0.4, "mean_states_per_eV_per_atom_in_ranges_from_the_fermi_level": {"−1.5 to 0 eV": 0.67, "−0.3 to 0 eV": 0.47, "0 to 0.3 eV": 0.57, "0 to 1.5 eV": 0.9}, "shares_at_the_fermi_level_percent": {"Ba 5d": 49, "Ga 4p": 38, "N 2p": 2, "Ga 4s": 1, "the rest": 11}, "states_at_the_fermi_level_per_eV_per_atom_of_its_element": {"Ba 5d": 0.32, "Au 5d": 0.016, "Ga 4s": 0.012, "Ga 4p": 0.75, "N 2p": 0.065}}, "structure": {"cell": {"a": 7.886, "b": 8.43, "c": 13.888, "beta": 124.31}, "sites": [["Ba", "4e", 0.1549, 0.169, 0.4441], ["Ba", "4e", 0.2855, 0.7122, 0.4478], ["Ba", "4e", 0.3759, 0.0296, 0.2725], ["Au", "2a", 0, 0, 0], ["Ga", "4e", 0.2244, 0.0821, 0.7526], ["N", "2d", 0.5, 0, 0.5]], "relaxed_in": "r²SCAN", "starting_structure": "a calculated one from the Alexandria database"}, "ground_state": {"method": "r²SCAN", "program": "our DFT code", "energy_above_hull_meV_per_atom": 74, "magnetic_order": "ferromagnetic"}, "notes_on_the_results": {"notes": ["Within 1.5 eV of the Fermi level the density of states, per eV and atom and averaged over about 0.1 eV, is highest (1.37) at +1.10 eV. Within 1.5 eV of the Fermi level it is lowest (0.15) at the lower end of that range."]}, "run_times": {"this_property": ["Our DFT code, r²SCAN single point with density of states, 2 runs (20 atoms, 75 k-points, 432-point k-mesh for the density of states, spin-polarised): 13 to 16 min each on 16 vCPUs (Intel Xeon).", "Of these, the runs added for the analysis of the shells (methods run: r²SCAN) used 4.4 vCPU-hours.", "Of these, the runs added for the analysis of the Fermi level (methods run: r²SCAN) used 3.4 vCPU-hours.", "A calculation may also rest on runs that weren't added for it."]}}